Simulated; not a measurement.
{"formula": "CaBiF5", "space_group": "P2_1/c", "property": "Bader charges", "method": {"name": "r²SCAN, with Bader's analysis of the density", "program": "our DFT code", "known_error": "In our tests on over 100 crystals, our DFT code's and VASP's mean charges of an element differed by 0.01 e in the median, and by about 0.3 e at most, in perchlorates, where our DFT code's match a calculation with all the electrons."}, "notes": ["A Bader charge is not an oxidation state: in a salt it's usually smaller, and in an alloy it also counts how the atoms share the space.", "Our own script averages the atoms' charges, and gives any maximum of the density on a bond between two like atoms of a non-metal or metalloid to those atoms.", "The values leave out spin–orbit coupling.", "The remaining notes are on the crystal's structure and ground state.", "Without spin–orbit coupling, the gap in r²SCAN of a compound of Pb, Bi or Po can be far wider than the real one, as it is in PbTe and Bi₂Te₃.", "With spin–orbit coupling a gap in r²SCAN is usually too narrow, so it needn't be nearer the real one than the gap without."], "values": {"mean_charges_e": {"Ca": 1.71, "Bi": 2.25, "F": -0.79}, "mean_basin_volumes_Å3": {"Ca": 11.5, "Bi": 18.0, "F": 14.2}}, "structure": {"cell": {"a": 4.615, "b": 11.413, "c": 7.622, "beta": 91.79}, "sites": [["Ca", "4e", 0.0492, 0.0154, 0.2505], ["Bi", "4e", 0.4474, 0.2459, 0.0343], ["F", "4e", 0.1479, 0.2273, 0.2451], ["F", "4e", 0.1613, 0.0929, 0.525], ["F", "4e", 0.155, 0.094, 0.9789], ["F", "4e", 0.3659, 0.6367, 0.7469], ["F", "4e", 0.3931, 0.6061, 0.2711]], "relaxed_in": "r²SCAN", "starting_structure": "a calculated one from the Alexandria database"}, "ground_state": {"method": "r²SCAN", "program": "our DFT code", "energy_above_hull_meV_per_atom": 39, "magnetic_order": "none"}, "run_times": {"this_property": ["Our DFT code, r²SCAN single point with Bader charges (28 atoms, 108 k-points): 15 s on 16 vCPUs (AMD EPYC)."]}}